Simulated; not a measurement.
{"formula": "Ti3Cu4Zn2", "space_group": "Cccm", "property": "magnetic ground state among collinear orders", "method": {"name": "r²SCAN", "program": "dft", "known_error": "On metals with no moment on V to Ni or in an f shell in our tests, it told rightly whether a magnet has a net moment or is an antiferromagnet in 4 of 7, gave moments to 7 of 18 that have no magnetic order, and made weak magnets' moments several times too large. Its competing phases and elements may have used any of our builds. Put on one zero, their energies agreed within 0.13 meV per atom in nine of ten, but about one magnetic run in fifty ended in another state."}, "structure": {"cell": {"a": 7.404, "b": 12.855, "c": 5.076}, "sites": [["Ti", "4a", 0, 0, 0.25], ["Ti", "8h", 0, 0.3388, 0.25], ["Cu", "8l", 0.1668, 0.1675, 0], ["Cu", "8l", 0.1685, 0.4999, 0], ["Zn", "8l", 0.1642, 0.8329, 0]], "relaxed_in": "r²SCAN", "starting_structure": "a calculated one from the Alexandria database"}, "values": {"magnetic_order": "none", "kind_of_order_is_decided_in_this_method": true, "net_moment_μB_per_formula_unit": 0.0}, "ground_state": {"method": "r²SCAN", "program": "dft", "energy_above_hull_meV_per_atom": 28}, "notes_on_the_results": {"notes": ["No lower state came from starting with parallel or opposed spins."]}}